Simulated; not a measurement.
{"formula": "TiV5", "space_group": "Cmmm", "property": "plasma frequency and Fermi velocity", "method": {"name": "r²SCAN", "program": "The DFT code and BoltzTraP2 26.3.1", "known_error": "In our tests on 28 metals, its plasma frequencies missed the measured ones by 13% in the median and were mostly too high, most of all in the magnets Fe and FeSn, at 1.7 and 2.6 times the measured."}, "notes": ["BoltzTraP2 interpolated the bands from 1331 irreducible k-points. The sums over the Fermi surface are at 300 K, without spin–orbit coupling. The plasma frequency is Drude's, unscreened. All electrons are taken to have one mean free path λ, which isn't calculated. Correlations that make electrons heavier are left out.", "These are the figures of the magnetic order that is given, and can change much with that order.", "The remaining notes are on the crystal's structure and ground state.", "r²SCAN can give a metal moments that are too large, or that the real one lacks, and can choose the wrong order.", "r²SCAN's large moments on V made several metals' volumes over 5% too large in our tests."], "structure": {"cell": {"a": 4.322, "b": 12.985, "c": 3.06}, "sites": [["Ti", "2a", 0, 0, 0], ["V", "2c", 0.5, 0, 0.5], ["V", "4i", 0, 0.3333, 0], ["V", "4j", 0, 0.1741, 0.5]], "relaxed_in": "r²SCAN", "starting_structure": "a calculated one from the Alexandria database"}, "values": {"plasma_frequency_eV": 4.03, "rms_fermi_velocity_1e5_m_per_s": 2.59, "resistivity_times_mean_free_path_1e-16_ohm_m2": 8.55, "lowest_plasma_frequency_eV": 3.7, "highest_plasma_frequency_eV": 4.61, "resistivity_times_mean_free_path_along_best_axis_1e-16_ohm_m2": 6.41, "resistivity_times_mean_free_path_along_worst_axis_1e-16_ohm_m2": 10.7}, "ground_state": {"method": "r²SCAN", "program": "dft", "energy_above_hull_meV_per_atom": 18, "magnetic_order": "antiferromagnetic"}, "notes_on_the_results": {"notes": ["The plasma frequency is 4.61 eV along c, 3.71 along b and 3.70 along a, with a root mean square of 4.03. On their own k-mesh, these sums have 1.33 states per eV and atom at the Fermi level.", "The resistivity times λ is 6.41 × 10⁻¹⁶ Ω m² along c, 9.87 along a and 10.7 along b, with a harmonic mean of 8.55."]}, "run_times": {"this_property": ["r²SCAN single point with band energies, 9 runs (12 atoms, 540 k-points, spin-polarised): from 22 s (bands at 93 k-points) to 90 s (bands at 320 k-points) on 16 vCPUs, summing to 8.9 min.", "BoltzTraP2, band interpolation and Boltzmann transport, 4 runs (12 atoms, 28 bands): from 8 s (93 irreducible k-points) to 17 s (1,331 irreducible k-points) on 4 vCPUs (AMD EPYC), summing to 41 s.", "Together these used 2.4 vCPU-hours."]}}